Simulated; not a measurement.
{"formula": "Nb", "space_group": "Im-3m", "property": "dilute substitutional solute", "of": {"solute": "Mg"}, "method": {"name": "r²SCAN supercell, relaxed in a fixed cell and corrected for its strain", "program": "dft", "known_error": "In pure non-magnetic metals, plain r²SCAN missed 22 measured heats of solution by 0.13 eV on average and up to 0.5, 32 changes of volume by 0.6 Å³ and up to 3.8, with transition metals' the worst, and 18 bindings with a vacancy by 0.07 eV and up to 0.2, and all three heats at saturation were 0.3 to 0.7 eV too high."}, "notes": ["One atom of Mg took the place of one of Nb in a supercell of 54 atoms that repeats every 9.9 Å, and the atoms were relaxed in the fixed cell.", "No site between the atoms was calculated. Each relaxation kept its starting symmetry, so a lower form with less would have been missed. Zero-point motion and the entropy of vibrations are left out."], "structure": {"cell": {"a": 3.302}, "sites": [["Nb", "2a", 0, 0, 0]], "relaxed_in": "r²SCAN", "starting_structure": "a measured one from the Crystallography Open Database"}, "values": {"replaces": "Nb", "heat_of_solution_from_its_element_eV": 0.87, "heat_of_solution_at_saturation_eV": 0.87, "change_of_volume_Å3_per_solute_atom": 1.2, "strongest_binding_with_a_neighbouring_vacancy_eV": 0.36}, "ground_state": {"method": "r²SCAN", "program": "dft", "energy_above_hull_meV_per_atom": 0, "magnetic_order": "none"}, "notes_on_the_results": {"notes": ["Its heat of solution is 0.87 eV, counted from hcp Mg (space group P6_3/mmc). None of the compounds of Mg that were calculated would form first, so the heat at saturation is the same. The higher that is, the less dissolves.", "Relaxing moves the nearest atoms: 14 Nb by 0.02 Å outwards on average. By the cell's stress and the host's bulk modulus, each atom of Mg would swell the crystal by 1.2 Å³, or 7% of a mean atom's volume. No moment was put on the solute.", "Its binding energy with a vacancy of Nb at 2.86 Å is 0.36 eV, so they attract. There the Mg moves 0.15 Å towards the empty site. With other neighbours it is 0.23 eV for Nb at 3.30 Å. Each is counted from the solute and the vacancy in cells of their own, with every cell corrected for its strain."]}, "run_times": {"this_property": ["Choice of a supercell: 4 s on 16 vCPUs (AMD EPYC).", "r²SCAN single point, 3 runs (1 atom, 6,912 k-points): 3 to 5 s each on 4 vCPUs (AMD EPYC), summing to 12 s.", "r²SCAN single point, 8 runs: from 23 s (54 atoms, 3×3×3 k-mesh, spin-polarised) to 91 s (53 atoms, 128 k-points) on 16 vCPUs (AMD EPYC), summing to 6.7 min.", "r²SCAN relaxation in a fixed cell, 8 runs (3×3×3 k-mesh): from 15 s (54 atoms, 4 steps) to 66 s (53 atoms, 7 steps) on 16 vCPUs (AMD EPYC), summing to 4.5 min.", "Together these used 3.0 vCPU-hours.", "Its runs, timed or not, include those on the perfect crystal, but not any shared ones behind its elements' energies and its competing phases."]}}